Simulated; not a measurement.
{"formula": "Fe2V2O7", "space_group": "C2/m", "property": "effective masses", "method": {"name": "r²SCAN+U without spin–orbit coupling or phonons, as the bare bands' conductivity masses, averaged over each edge's carriers at 300 K", "program": "The DFT code and BoltzTraP2 26.3.1"}, "notes": ["A carrier's mass is the harmonic mean over directions.", "The distance to the next band is the least at one k-point, among the states within 0.1 eV of the edge.", "The moments are held in their order, which a real crystal may have lost at 300 K. Another order, even of nearly the same energy, can halve or double a heavy mass.", "Values are capped at 50 mₑ. A heavier mass is only rough, and the interpolation's noise can make it far too light.", "These masses can depend strongly on the U, and with the same U two codes differed by a quarter in one of our tests. Real carriers in such a crystal may hop as small polarons, which are left out.", "The remaining notes are on the crystal's structure and ground state.", "In our tests on oxides, the gap in r²SCAN with a U missed measured ones by 0.5 eV on average, and was about as often too wide as too narrow.", "r²SCAN+U can choose the wrong magnetic order, or give one to a crystal that really has none."], "caution": "Some of these results are doubtful; see the notes after them.", "values": {"electron_mass_mₑ": 4.4, "electron_masses_by_direction_mₑ": {"at 8° from [10−1]": 2.5, "along b": 6.7, "at 7° from [101]": 7.3}, "electron_density_of_states_mass_mₑ": 6.8, "effective_density_of_conduction_states_at_300_K_per_cm3": 4.5e+20, "distance_to_the_next_conduction_band_of_its_spin_eV": 0.01, "hole_mass_mₑ": 7.6, "hole_masses_by_direction_mₑ": {"along b": 4.3, "along a": 6.3, "normal to the ab plane": "over 50"}, "hole_density_of_states_mass_mₑ": 7.5, "effective_density_of_valence_states_at_300_K_per_cm3": 5.2e+20, "distance_to_the_next_valence_band_of_its_spin_eV": 0.29}, "structure": {"cell": {"a": 6.408, "b": 8.749, "c": 4.922, "beta": 101.19}, "sites": [["Fe", "4g", 0, 0.3108, 0], ["V", "4i", 0.247, 0, 0.3979], ["O", "2c", 0, 0, 0.5], ["O", "4i", 0.4163, 0, 0.7199], ["O", "8j", 0.2367, 0.1638, 0.2062]], "relaxed_in": "r²SCAN+U (U = 2.5 eV on Fe and 1 eV on V)", "starting_structure": "a calculated one from the Open Quantum Materials Database"}, "ground_state": {"method": "r²SCAN+U", "program": "dft", "energy_above_hull_meV_per_atom": 33, "magnetic_order": "antiferromagnetic"}, "notes_on_the_results": {"notes": ["Holes: 4.35 mₑ along b, 6.29 along a and 240 normal to the ab plane, with a harmonic mean of 7.63. Their density-of-states mass, with all bands and valleys, is 7.55 mₑ. At the edge's own wavevector, the next band of its spin lies 0.48 eV lower. Among the states within 0.1 eV of the edge, that vertical distance falls to about 0.29 eV.", "The magnetic cell is twice as large as the crystal's primitive cell. That folds the bands, so the next band can be the same one, brought from another wavevector."], "on_the_method": {"known_error": "We have no test on magnets or on bands as narrow as its electrons' and holes', whose masses depend strongly on the functional and the U, and whose real carriers often hop as small polarons."}}, "run_times": {"this_property": ["r²SCAN+U single point with band energies, 6 runs (22 atoms, 144 k-points, spin-polarised): from 15 s (bands at 1 k-point) to 78 s (bands at 320 k-points) on 16 vCPUs (AMD EPYC), summing to 4.9 min.", "BoltzTraP2, band interpolation and Boltzmann transport (22 atoms, 12 bands, 384 irreducible k-points): 6 s on 4 vCPUs (AMD EPYC).", "Together these used 78 vCPU-minutes."]}}